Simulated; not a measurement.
{"formula": "Gd2GeMoO8", "space_group": "I-4", "property": "orbital make-up of the electronic states", "method": {"name": "r²SCAN, with Löwdin's projections of the states", "program": "our DFT code", "known_error": "In our tests on 61 crystals, our DFT code and VASP agreed within 0.05 eV on a centre and 1 point on a share nine times in ten, but another choice of orbitals often changes a share by 10 to 60% of itself, and typically moves a centre by 0.1 eV, or by 0.3 for an early metal's d and 0.7 for a metal's p."}, "notes": ["Our DFT code projects the states on free atoms' orbitals, made orthogonal by Löwdin's method, and our own script averages over energy, so counts and shares are approximate.", "A shell's centre is the mean energy of the middle 80% of its filled states, over all its element's atoms, and its marks are the means around their 10% and 90% points. Its count includes its share of the bonds, so a formally empty shell has one too.", "What a shell has below the lowest energy that is counted, as in the 2s bands of N, O and F, is left out, so its count can be short.", "r²SCAN puts Gd's filled 4f states about 3 eV too high, and its empty ones too low.", "Energies are from the valence-band top, and states are counted down to −12 eV, or −17 for Ge 4s. A shell may have gaps between its marks, so its centre is a mean and needn't be a level. Weight in a distant band can pull a mark far out, and the centre too.", "The shares of the highest filled and the lowest empty state are means over any states that are degenerate with them. Those within 0.3 eV can differ, since a flatter band nearby can outweigh that state.", "The rest of the states lies in shells that aren't named, such as most elements' outer s, or in no orbital, as between the atoms. Most metals' empty p shells aren't projected on, so their neighbours' counts and shares take in part of that weight.", "The d shell of Gd is wide enough to take in part of the neighbours' states, so its weight in the filled states can be too high.", "These states are calculated without spin–orbit coupling, which would split Gd 4f.", "The remaining notes are on the crystal's structure and ground state.", "The gap in r²SCAN is typically 20 to 30% too narrow, by our tests.", "r²SCAN can choose the wrong magnetic order, or give one to a crystal that really has none."], "structure": {"cell": {"a": 5.143, "c": 11.192}, "sites": [["Gd", "2a", 0, 0, 0], ["Gd", "2c", 0, 0.5, 0.25], ["Ge", "2b", 0, 0, 0.5], ["Mo", "2d", 0, 0.5, 0.75], ["O", "8g", 0.1522, 0.2445, 0.8313], ["O", "8g", 0.1632, 0.7589, 0.4141]], "relaxed_in": "r²SCAN", "starting_structure": "a calculated one from the Materials Project"}, "values": {"filled_shells": {"Gd 5d": {"electrons_per_atom": 1.1, "centre_eV": -3.0, "lower_mark_eV": -5.4, "upper_mark_eV": -0.8}, "Gd 4f": {"electrons_per_atom": 7.1, "centre_eV": -2.26, "lower_mark_eV": -2.7, "upper_mark_eV": -1.8}, "Ge 4s": {"electrons_per_atom": 0.6, "centre_eV": -6.25, "lower_mark_eV": -7.7, "upper_mark_eV": -4.9}, "Ge 4p": {"electrons_per_atom": 1.0, "centre_eV": -3.31, "lower_mark_eV": -4.8, "upper_mark_eV": -1.8}, "Mo 4d": {"electrons_per_atom": 3.3, "centre_eV": -4.88, "lower_mark_eV": -5.4, "upper_mark_eV": -3.2}, "O 2p": {"electrons_per_atom": 4.8, "centre_eV": -2.38, "lower_mark_eV": -5.1, "upper_mark_eV": -0.4}}, "shares_within_0.3_eV_of_the_valence_band_top_percent": {"O 2p": 95, "Gd 4f": 2, "Gd 5d": 1, "the rest": 2}, "shares_within_0.3_eV_of_the_conduction_band_bottom_percent": {"Mo 4d": 58, "O 2p": 31, "Gd 5d": 5, "Gd 4f": 2, "the rest": 4}, "shares_of_the_highest_filled_state_percent": {"O 2p": 96, "Gd 4f": 1, "Gd 5d": 1, "the rest": 2}, "shares_of_the_lowest_empty_state_percent": {"Mo 4d": 59, "O 2p": 28, "Gd 5d": 9, "Gd 4f": 1, "the rest": 2}}, "ground_state": {"method": "r²SCAN", "program": "our DFT code", "energy_above_hull_meV_per_atom": 0, "magnetic_order": "ferrimagnetic"}, "notes_on_the_results": {"notes": ["The remaining notes are on the crystal's structure and ground state.", "Its opposed Gd moments are equal, as in an antiferromagnet, and it counts as ferrimagnetic only because no symmetry relates their sites."]}, "run_times": {"this_property": ["Our DFT code, r²SCAN single point with density of states (12 atoms, 6×6×6 k-mesh, 12×12×12 k-mesh for the density of states, spin-polarised): 68 s on 16 vCPUs (Intel Xeon)."]}}